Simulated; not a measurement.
{"formula": "SrLa3Cu2O8", "space_group": "Amm2", "property": "band gap", "method": {"name": "HSE06, without phonons or spin–orbit coupling", "program": "dft", "known_error": "In our tests on nine magnetic oxides of copper, HSE06's gap was always wider than the measured one, by 1.4 eV on average."}, "notes": ["HSE06 can hold up moments and open a false gap in a compound of more than divalent copper that is really a metal.", "Coordinates of k are in the reciprocal axes of the conventional cell.", "The remaining notes are on the crystal's structure and ground state.", "Without a U, r²SCAN can turn an insulating oxide or halide with moments into a metal.", "r²SCAN can give a metal moments that are too large, or that the real one lacks, and can choose the wrong order."], "caution": "The crystal's structure or ground state is in some doubt; see the notes after the results.", "values": {"band_gap_eV": 0.85, "gap_type": "direct", "valence_top_at": "zone-boundary point k = (0.5, 0, 0)", "conduction_bottom_at": "zone-boundary point k = (0.5, 0, 0)", "least_direct_gap_eV": 0.85, "sizes_of_the_largest_moments_within_atomic_spheres_μB": {"Cu": 0.97, "O": 0.21}}, "structure": {"cell": {"a": 5.373, "b": 5.372, "c": 12.912}, "sites": [["Sr", "2a", 0, 0, 0], ["La", "2a", 0, 0, 0.2788], ["La", "2b", 0.5, 0, 0.5034], ["La", "2b", 0.5, 0, 0.7813], ["Cu", "2a", 0, 0, 0.6409], ["Cu", "2b", 0.5, 0, 0.1379], ["O", "2a", 0, 0, 0.4686], ["O", "2a", 0, 0, 0.8039], ["O", "2b", 0.5, 0, 0.3259], ["O", "2b", 0.5, 0, 0.9579], ["O", "8f", 0.2539, 0.2527, 0.6441]], "relaxed_in": "r²SCAN", "starting_structure": "a calculated one from the Materials Project"}, "ground_state": {"method": "r²SCAN", "program": "dft", "energy_above_hull_meV_per_atom": 9, "band_gap_eV": 0.0, "magnetic_order": "ferrimagnetic", "kind_of_order_is_decided_in_this_method": false}, "notes_on_the_results": {"notes": ["Both edges belong to the minority spin.", "The structure was relaxed as a metal's, since r²SCAN leaves it no gap.", "The remaining notes are on the crystal's structure and ground state.", "The magnetic order is undecided, since the lowest states are too close to rank with confidence."]}, "run_times": {"this_property": ["HSE06 single point with band energies, 3 runs (14 atoms, 90 k-points, spin-polarised): from 91 s to 2.1 min (both of those: bands at 14 k-points) on 16 vCPUs (AMD EPYC), summing to 5.2 min.", "PBEsol+U single point, 6 runs (14 atoms, 3×3×3 k-mesh, spin-polarised): 10 to 17 s each on 4 vCPUs (AMD EPYC), summing to 87 s.", "PBEsol+U search for the lowest filling of the orbitals (14 atoms, 3×3×3 k-mesh, spin-polarised, light settings): 16 s on 4 vCPUs (AMD EPYC).", "Together these used 90 vCPU-minutes."]}}